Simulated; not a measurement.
{"formula": "ZnV2O2F8", "space_group": "P-1", "property": "orbital make-up of the electronic states", "method": {"name": "r²SCAN+rVV10, with Löwdin's projections of the states", "program": "our DFT code", "known_error": "In our tests on 61 crystals, our DFT code and VASP agreed within 0.05 eV on a centre and 1 point on a share nine times in ten, but another choice of orbitals often changes a share by 10 to 60% of itself, and typically moves a centre by 0.1 eV, or by 0.3 for an early metal's d and 0.7 for a metal's p."}, "notes": ["Our DFT code projects the states on free atoms' orbitals, made orthogonal by Löwdin's method, and our own script averages over energy, so counts and shares are approximate.", "A shell's centre is the mean energy of the middle 80% of its filled states, over all its element's atoms, and its marks are the means around their 10% and 90% points. Its count includes its share of the bonds, so a formally empty shell has one too.", "What a shell has below the lowest energy that is counted, as in the 2s bands of N, O and F, is left out, so its count can be short.", "In our tests against measurement (in arXiv:1505.05245 and arXiv:2007.11150), r²SCAN put the d states of Zn and Cd 1.6 to 3.2 eV too high.", "Energies are from the valence-band top, and states are counted down to −12 eV, or −17 for Zn 3d. A shell may have gaps between its marks, so its centre is a mean and needn't be a level. Weight in a distant band can pull a mark far out, and the centre too.", "The shares of the highest filled and the lowest empty state are means over any states that are degenerate with them. Those within 0.3 eV can differ, since a flatter band nearby can outweigh that state.", "The rest of the states lies in shells that aren't named, such as most elements' outer s, or in no orbital, as between the atoms. Most metals' empty p shells aren't projected on, so their neighbours' counts and shares take in part of that weight.", "The remaining notes are on the crystal's structure and ground state.", "In our tests on thirteen oxides of pentavalent V, the gap in r²SCAN was from 13% narrower than the measured one to 30% wider, and more often wider."], "caution": "The crystal's structure or ground state is in some doubt; see the notes after the results.", "values": {"filled_shells": {"Zn 3d": {"electrons_per_atom": 9.9, "centre_eV": -2.36, "lower_mark_eV": -4.3, "upper_mark_eV": -0.4}, "V 3d": {"electrons_per_atom": 2.8, "centre_eV": -2.68, "lower_mark_eV": -4.4, "upper_mark_eV": -0.7}, "O 2p": {"electrons_per_atom": 4.3, "centre_eV": -1.04, "lower_mark_eV": -2.6, "upper_mark_eV": -0.2}, "F 2p": {"electrons_per_atom": 5.6, "centre_eV": -2.25, "lower_mark_eV": -4.3, "upper_mark_eV": -0.5}}, "shares_within_0.3_eV_of_the_valence_band_top_percent": {"F 2p": 48, "O 2p": 28, "Zn 3d": 17, "V 3d": 5, "the rest": 1}, "shares_within_0.3_eV_of_the_conduction_band_bottom_percent": {"V 3d": 80, "F 2p": 18, "the rest": 2}, "shares_of_the_highest_filled_state_percent": {"F 2p": 56, "Zn 3d": 31, "O 2p": 10, "V 3d": 3, "the rest": 1}, "shares_of_the_lowest_empty_state_percent": {"V 3d": 81, "F 2p": 16, "the rest": 2}}, "structure": {"cell": {"a": 5.179, "b": 5.351, "c": 6.692, "alpha": 78.01, "beta": 80.04, "gamma": 74.88}, "sites": [["Zn", "1a", 0, 0, 0], ["V", "2i", 0.3657, 0.3536, 0.2285], ["O", "2i", 0.3658, 0.301, 0.4651], ["F", "2i", 0.1, 0.6567, 0.1935], ["F", "2i", 0.1221, 0.1752, 0.195], ["F", "2i", 0.3702, 0.9283, 0.8461], ["F", "2i", 0.3895, 0.4503, 0.8652]], "relaxed_in": "r²SCAN+rVV10", "starting_structure": "a guess, made by putting other elements into another crystal's structure, and relaxing or resizing it with learned potentials"}, "ground_state": {"method": "r²SCAN+rVV10", "program": "our DFT code", "energy_above_hull_meV_per_atom": 0, "magnetic_order": "none"}, "notes_on_the_results": {"notes": ["The remaining notes are on the crystal's structure and ground state.", "The crystal's relaxation moved far from the starting structure."]}, "run_times": {"this_property": ["Our DFT code, r²SCAN+rVV10 single point with density of states (13 atoms, 100 k-points, 1,089-point k-mesh for the density of states): 36 s on 16 vCPUs (AMD EPYC)."]}}